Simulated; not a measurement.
{"formula": "CaRh2P2", "space_group": "P3_221", "property": "elastic stiffness", "method": {"name": "r²SCAN, from the stresses under strains of about 1% with the atoms relaxed, at 0 K", "program": "dft", "known_error": "In our tests of r²SCAN on semiconductors and insulators without moments, the bulk modulus was typically 6% from the measured one (167 crystals), and the shear modulus 4%, mostly too high (57). The strained cells have tetrahedra with Blöchl's correction."}, "notes": ["The constants are the independent ones, in Voigt's notation, with x along a and y in the plane of a and b.", "The first three moduli are a polycrystal's, as Hill's means of Reuss's and Voigt's bounds, and they give the sound speeds and the Debye temperature. The hydrostatic bulk modulus is a single crystal's, in the limit of zero pressure. The minimum conductivity is Cahill's estimate of what vibrations alone would carry in the same solid fully disordered, at high temperature, and isn't the crystal's.", "An elastically stable crystal can still have unstable vibrations."], "caution": "The crystal's structure or ground state is in some doubt; see the notes after the results.", "values": {"bulk_modulus_GPa": 131, "shear_modulus_GPa": 53.0, "young_modulus_GPa": 140, "poisson_ratio": 0.32, "elastically_stable": true, "elastic_constants_GPa": {"C11": 187, "C12": 104, "C13": 94.4, "C33": 216, "C44": 65.6, "C14": 1.8}, "density_g_per_cm3": 5.8, "hydrostatic_bulk_modulus_GPa": 130, "bulk_modulus_bounds_GPa": [130, 131], "shear_modulus_bounds_GPa": [51.8, 54.2], "universal_anisotropy_index": 0.24, "bulk_over_shear_modulus": 2.46, "young_moduli_along_x_y_z_GPa": [118, 118, 155], "linear_compressibilities_along_x_y_z_per_TPa": [2.7, 2.7, 2.27], "longitudinal_sound_speed_km_per_s": 5.89, "transverse_sound_speed_km_per_s": 3.02, "mean_sound_speed_km_per_s": 3.38, "debye_temperature_K": 387, "minimum_lattice_thermal_conductivity_W_per_m_K": 0.98}, "structure": {"cell": {"a": 6.617, "c": 6.97}, "sites": [["Ca", "3a", 0.3965, 0, "2/3"], ["Rh", "3a", 0.8671, 0, "2/3"], ["Rh", "3b", 0.4781, 0, "1/6"], ["P", "6c", 0.1114, 0.7732, 0.0423]], "relaxed_in": "r²SCAN", "starting_structure": "a calculated one from the Open Quantum Materials Database"}, "ground_state": {"method": "r²SCAN", "program": "dft", "energy_above_hull_meV_per_atom": 0, "magnetic_order": "none"}, "notes_on_the_results": {"notes": ["The remaining notes are on the crystal's structure and ground state.", "Learned potentials relaxed some other structures of this formula and put them higher, and DFT didn't calculate them, so one may still be lower.", "In r²SCAN, a gap as narrow as this crystal's is often half the real one, or less."]}, "run_times": {"this_property": ["r²SCAN relaxation in a fixed cell for the elastic constants, 4 runs (15 atoms, 10×10×10 k-mesh): from 73 s (5 steps) to 2.3 min (4 steps) on 16 vCPUs, summing to 7.1 min."]}}